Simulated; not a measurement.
{"title": "BH₃(g) → BH₂* + H*, at the two atoms of one dimer (bare Si and bare Si) on Si₀.₇₅Ge₀.₂₅(001)-2×1, strained to the lattice of Si (−1.0%)", "sort": "dissociative adsorption", "process": "epitaxy on Si₀.₇₅Ge₀.₂₅ from the vapour, or its doping, pretreatment or contamination", "equation": "BH₃(g) → BH₂* + H*", "surface": "Si₀.₇₅Ge₀.₂₅(001)-2×1, strained to the lattice of Si (−1.0%): rows of dimers, eight to a cell. It is clean. The site is the two atoms of one dimer (Si and Si), which are bare. In the equation, * marks a group on the surface.", "molecules": ["borane"], "series": [{"series": "dissociative adsorption, as the crystal changes (reaction: BH₃(g) → BH₂* + H*; face: (001)-2×1; cover of the other sites: none; strain: that of growth on Si; at the two atoms of one dimer (bare Si and bare Si))", "what_changes": "the crystal", "here": "Si₀.₇₅Ge₀.₂₅"}, {"series": "dissociative adsorption, as the reaction changes (crystal: Si₀.₇₅Ge₀.₂₅; face: (001)-2×1; cover of the other sites: none; strain: that of growth on Si; at the two atoms of one dimer (bare Si and bare Si))", "what_changes": "the reaction", "here": "BH₃(g) → BH₂* + H*"}, {"series": "dissociative adsorption, as the site's atoms change (reaction: BH₃(g) → BH₂* + H*; crystal: Si₀.₇₅Ge₀.₂₅; face: (001)-2×1; cover of the other sites: none; site: the two atoms of one dimer; strain: that of growth on Si)", "what_changes": "the site's atoms", "here": "at the two atoms of one dimer (bare Si and bare Si)"}, {"series": "dissociative adsorption, as the strain changes (reaction: BH₃(g) → BH₂* + H*; crystal: Si₀.₇₅Ge₀.₂₅; face: (001)-2×1; cover of the other sites: none; at the two atoms of one dimer (bare Si and bare Si))", "what_changes": "the strain", "here": "that of growth on Si"}], "method": {"slab": "The slab has 7 atomic layers, and was built, before its strain, at the weighted mean of the r²SCAN+rVV10 lattice constants of Si and Ge. Its atoms are in one fixed random arrangement, apart from the site's, and other arrangements would give other values. Its lowest two layers are held, as is the underside's ending of H. The top's reconstruction and cover were chosen, and weren't tested against others. For this record DFT relaxed all but the 64 held atoms of the slab's 144 (Ge₂₇Si₈₅H₃₂), in a periodic cell of 15.37 by 15.37 Å at 90° (2.36 nm²) that is 25 Å high.", "dft": "Plane-wave PAW DFT in our DFT code, with a cutoff of 510 eV (around which the plane waves fade out), the single k-point (0.25, 0.25), Gaussian smearing of 0.02 eV and a dipole correction. Each gas is one molecule in a box, at the same cutoff. Structures were converged on r²SCAN+rVV10's own forces, to 0.03 eV/Å unless a doubt says otherwise, by our optimiser, in which a learned potential only chooses the next point. Each energy is then a single point with a search for lower electronic states, magnetic ones included. The values in HSE06-D3(BJ), rev-vdW-DF2 and RPBE are such single points on r²SCAN+rVV10's structures, and not those methods' own minima or saddles. RPBE has no dispersion term, so can put a state that dispersion binds, as it does a large adsorbed molecule, far too high.", "search": "Paths were searched with the potential PET-MAD (PET-MAD-S 1.6, learned from r²SCAN without spin), with D3(BJ) added. From 2 choices of reacting atoms it relaxed 205 poses with the bonds half made, tried to climb from 17 of them to saddles, and drove the bonds from 20 other starts, and found 16 paths, repeats included. Some of those tries were on this slab with its other bare atoms of group IV capped by H, since the potential can let them catch the fragments. A saddle from there was only a first guess on the bare slab. 3 of the lowest paths were then tried in DFT. The record gives one that runs downhill from the gas if there is one, and otherwise the lowest, preferring those without side reactions. Each saddle has a negative curvature in DFT, and was followed down on both sides. A lower path, or another reaction altogether, may exist. Any barrier between the gas and the path's start wasn't searched for in DFT.", "zero_point_terms": "They are harmonic, from the vibrations of 10 atoms at and around the reacting bonds, with all the others held. Each is for r²SCAN+rVV10's own states, and needn't suit a method whose value is between others.", "warnings": "The optimiser's points go through the program's interface for dynamics, which can warn of a trajectory's energy whenever the search jumps to an unrelated structure. A real change of electronic state at a given structure shows against its single point, and is then listed as a doubt."}, "known_errors": ["This sort of step missed our check against measurements. Against 3 measured activation energies of hydrides' and HCl's sticking on Si(001) and Ge(001), with zero-point terms added and the lowest of our mechanisms for each, r²SCAN+rVV10 was off by 0.33 eV on average (98% of their mean size), and too low in each. On the same structures the error was 0.26 eV (77%) in HSE06-D3(BJ), 0.21 eV (62%) in rev-vdW-DF2, 0.19 eV (57%) in RPBE. An apparent activation energy of sticking is only a rough measure of the saddle's energy from the gas.", "In 94 random steps of this kind, a second search with two to four times the tries found a path more than 0.1 eV lower, or one with no barrier, in 6, where barriers averaged 1.0 eV. Six slower ones hadn't ended, and neither search can find a mechanism that wasn't among its routes.", "On our structures, mostly of non-metals, VASP's single points repeated 133 of r²SCAN+rVV10's barriers to 0.008 eV on average (1% of their mean size), and 159 reaction energies to 0.012 eV (1%). A finer k-mesh moved such values by under 0.01 eV on average (under 1%), and by 0.17 eV at most.", "Energies are electronic ones, extrapolated to no smearing, with no zero-point, thermal or entropy terms and no spin–orbit coupling. They hold for this slab and coverage, and the slab's size wasn't varied for this case."], "doubts": ["Some of these results are doubtful; see the notes after them."], "reacting_bonds": {"site_and_mechanism": "BH₂ goes to a surface Si atom and H to the other", "bonds_to_form": ["B145–Si12", "H146–Si11"], "bonds_to_break": ["B145–H146"]}, "outcome": "One saddle was found on the path.", "values": [{"quantity": "barrier", "definition": "The energy of the saddle less that of the path's start.", "eV": {"r²SCAN+rVV10": 0.09, "HSE06-D3(BJ)": 0.1, "rev-vdW-DF2": 0.09, "RPBE": 0.09}, "agreement": "The slab's 3 methods with dispersion span 0.01 eV.", "zero_point_term_to_add_eV": {"r²SCAN+rVV10": -0.05}}, {"quantity": "saddle's energy from the gas", "definition": "The energy of the saddle less that of the reactants apart. It's negative where the saddle lies below the gas's level.", "eV": {"r²SCAN+rVV10": -2.07, "HSE06-D3(BJ)": -2.01, "rev-vdW-DF2": -1.83, "RPBE": -1.51}, "agreement": "The slab's 3 methods with dispersion agree on the sign, and span 0.24 eV, or 12% of r²SCAN+rVV10's value. RPBE, without dispersion, has the same sign as r²SCAN+rVV10.", "zero_point_term_to_add_eV": {"r²SCAN+rVV10": 0.06}}, {"quantity": "reverse barrier", "definition": "The energy of the saddle less that of the path's end.", "eV": {"r²SCAN+rVV10": 0.03, "HSE06-D3(BJ)": 0.01, "rev-vdW-DF2": 0.03, "RPBE": 0.04}, "agreement": "The slab's 3 methods with dispersion span 0.02 eV.", "zero_point_term_to_add_eV": {"r²SCAN+rVV10": -0.01}}, {"quantity": "adsorption energy", "definition": "The energy of the path's start less that of the reactants apart. It's negative where the gas binds. In that state Si12–B145 formed already, though none of the step's bonds has parted. Only places near the reacting sites were searched.", "eV": {"r²SCAN+rVV10": -2.16, "HSE06-D3(BJ)": -2.11, "rev-vdW-DF2": -1.92, "RPBE": -1.6}, "agreement": "The slab's 3 methods with dispersion agree on the sign, and span 0.24 eV, or 11% of r²SCAN+rVV10's value. RPBE, without dispersion, has the same sign as r²SCAN+rVV10.", "zero_point_term_to_add_eV": {"r²SCAN+rVV10": 0.1}}, {"quantity": "reaction energy", "definition": "The energy of the path's end less that of the reactants apart. It's negative where the step releases energy. The product is the minimum in which this path ends, and may not be the lowest.", "eV": {"r²SCAN+rVV10": -2.09, "HSE06-D3(BJ)": -2.02, "rev-vdW-DF2": -1.86, "RPBE": -1.55}, "agreement": "The slab's 3 methods with dispersion agree on the sign, and span 0.23 eV, or 11% of r²SCAN+rVV10's value. RPBE, without dispersion, has the same sign as r²SCAN+rVV10.", "zero_point_term_to_add_eV": {"r²SCAN+rVV10": 0.07}}, {"quantity": "reaction energy to the lowest product found", "definition": "The same equation's energy, to the lowest product of a separate search over sites and conformers, which was built by rule and relaxed by DFT. No path to that product was calculated. This case's series take this value. Its route or site, before it relaxed: BH₂ goes to a surface Si atom and H to the other. In it Si11 is bonded to H146, Si27, Si12 and Ge23; Si12 is bonded to B145, Si24, Si11 and Si28; B145 is bonded to H147, H148, Si12, Si28 and Si16; H146 is bonded to Si11.", "eV": {"r²SCAN+rVV10": -2.41, "HSE06-D3(BJ)": -2.29, "rev-vdW-DF2": -2.15, "RPBE": -1.76}, "agreement": "The slab's 3 methods with dispersion agree on the sign, and span 0.26 eV, or 11% of r²SCAN+rVV10's value. RPBE, without dispersion, has the same sign as r²SCAN+rVV10."}], "notes": ["No rate is given, since the barrier or the vibrations that were calculated don't support one.", "HSE06-D3(BJ)'s values are less sure, since the program warned of the surface before the step, the path's start, the saddle and the path's end (dispersion reference change)."], "states": {"about": "All of these are r²SCAN+rVV10's, unless a key names another method. An atom's number is its place in the cell, and a bonded neighbour is any atom within about 1.3 times the sum of the covalent radii, which at a saddle can be a mere contact. Energies count from the surface before the step, with any arriving gas far away. An imaginary wavenumber is from DFT's curvature along a direction that the optimiser's model gave, so its size is a lower limit. Stiff vibrations are the harmonic ones above 1300 cm⁻¹, of the atoms around the reacting bonds alone. Bader's charges are left out where their basins were doubtful, and on a slab with covalent bonds between like atoms, where their signs can mislead. Löwdin's are on another scale, and are too positive by the electrons that their orbitals miss, as their mean shows. A slab's gap and edges are those of the whole thin slab at its k-points, surface states and underside included, so they aren't the material's own. Those points omit Γ, so they can overstate even the slab's gap, and serve only to compare states. Where a molecule has no bound empty level, its LUMO is a state of its box. The dipole is the whole cell's, and is positive where its positive end is on top.", "in_order": [{"state": "the surface before the step", "is": "a minimum", "bonded_neighbours_Å": {"Si11": "Si27 2.32, Si12 2.33, Ge23 2.36", "Si12": "Si11 2.33, Si28 2.38, Si24 2.38"}, "loewdin_charges_e": {"Si11": 0.25, "Si12": -0.13, "mean of all atoms": 0.04}, "gap_eV": {"r²SCAN+rVV10": 0.7, "HSE06-D3(BJ)": 1.08}, "band_edges_from_the_vacuum_eV": {"r²SCAN+rVV10": {"highest_filled": -5.34, "lowest_empty": -4.65}, "HSE06-D3(BJ)": {"highest_filled": -5.5, "lowest_empty": -4.42}}, "dipole_e_Å": -0.27}, {"state": "the arriving gas", "is": "a molecule of BH₃", "lengths_Å": {"B145–H146": 1.19}, "stiff_vibrations_per_cm": [2560, 2691, 2692], "bonded_neighbours_Å": {"B145": "H147 1.19, H148 1.19, H146 1.19", "H146": "B145 1.19"}, "loewdin_charges_e": {"B145": 0.02, "H146": 0.06, "mean of all atoms": 0.05}, "homo_lumo_gap_eV": {"r²SCAN+rVV10": 6.27, "HSE06-D3(BJ)": 7.17}}, {"state": "the path's start", "is": "a minimum", "energy_eV": -2.16, "lengths_Å": {"B145–Si12": 2.03, "H146–Si11": 1.61, "B145–H146": 1.41}, "stiff_vibrations_per_cm": [1357, 1696, 2529, 2624], "bonded_neighbours_Å": {"Si11": "H146 1.61, B145 2.27, Si27 2.34, Si12 2.36, Ge23 2.38", "Si12": "B145 2.03, Si28 2.34, Si24 2.34, Si11 2.36", "B145": "H147 1.20, H148 1.20, H146 1.41, Si12 2.03, Si11 2.27", "H146": "B145 1.41, Si11 1.61"}, "loewdin_charges_e": {"Si11": 0.33, "Si12": 0.15, "B145": -0.48, "H146": 0.09, "mean of all atoms": 0.04}, "gap_eV": {"r²SCAN+rVV10": 0.74, "HSE06-D3(BJ)": 1.12}, "dipole_e_Å": -0.32, "other_bonds_since_the_reactants": "Si11–B145 formed"}, {"state": "the saddle", "is": "a saddle", "energy_eV": -2.07, "lengths_Å": {"B145–Si12": 1.97, "H146–Si11": 1.52, "B145–H146": 1.95}, "angles_deg": {"H146–B145–Si12": 103, "B145–H146–Si11": 90}, "imaginary_wavenumber_per_cm": 270, "stiff_vibrations_per_cm": [2028, 2559, 2659], "bonded_neighbours_Å": {"Si11": "H146 1.52, Si27 2.34, Si12 2.43, Ge23 2.39, B145 2.48", "Si12": "B145 1.97, Si28 2.34, Si24 2.34, Si11 2.43", "B145": "H147 1.19, H148 1.19, Si12 1.97, Si11 2.48", "H146": "Si11 1.52"}, "loewdin_charges_e": {"Si11": 0.24, "Si12": 0.19, "B145": -0.34, "H146": 0.02, "mean of all atoms": 0.04}, "gap_eV": {"r²SCAN+rVV10": 0.74, "HSE06-D3(BJ)": 1.12}, "dipole_e_Å": -0.31}, {"state": "the path's end", "is": "a minimum", "energy_eV": -2.09, "lengths_Å": {"B145–Si12": 1.94, "H146–Si11": 1.5, "B145–H146": 2.49}, "stiff_vibrations_per_cm": [2131, 2566, 2662], "bonded_neighbours_Å": {"Si11": "H146 1.50, Si27 2.35, Si12 2.47, Ge23 2.39", "Si12": "B145 1.94, Si28 2.35, Si24 2.35, Si11 2.47", "B145": "H147 1.19, H148 1.19, Si12 1.94", "H146": "Si11 1.50"}, "loewdin_charges_e": {"Si11": 0.22, "Si12": 0.21, "B145": -0.29, "H146": -0.02, "mean of all atoms": 0.04}, "gap_eV": {"r²SCAN+rVV10": 0.74, "HSE06-D3(BJ)": 1.12}, "dipole_e_Å": -0.3}]}, "structures": {"about": "Positions in Å of the reacting groups and the atoms that hold them, with the vacuum along +z. The slab is periodic in its plane, so two bonded atoms may be printed a cell apart. The minima and saddles are r²SCAN+rVV10's.", "the path's start": "Si11 8.53 7.73 14.92; Si12 10.88 7.69 15.16; Ge23 7.81 5.65 14.01; Si24 11.43 5.77 13.93; Si27 7.87 9.76 13.96; Si28 11.43 9.58 13.91; B145 9.74 7.72 16.84; H146 8.37 7.75 16.53; H147 9.79 8.77 17.43; H148 9.74 6.68 17.44", "the saddle": "Si11 8.43 7.74 15.05; Si12 10.86 7.69 15.14; Ge23 7.82 5.68 14.01; Si24 11.42 5.76 13.92; Si27 7.87 9.73 13.96; Si28 11.43 9.59 13.90; B145 10.05 7.72 16.93; H146 8.14 7.76 16.55; H147 9.92 8.77 17.48; H148 9.88 6.69 17.51", "the path's end": "Si11 8.39 7.74 15.13; Si12 10.86 7.69 15.15; Ge23 7.83 5.71 14.01; Si24 11.42 5.76 13.92; Si27 7.87 9.71 13.96; Si28 11.43 9.59 13.90; B145 10.32 7.72 17.01; H146 7.87 7.76 16.54; H147 10.14 8.77 17.55; H148 10.10 6.69 17.58"}, "notes_on_the_results": {"doubts": ["The program warned of the lowest product in HSE06-D3(BJ) (dispersion reference change)."]}, "run_times": ["relaxations with the learned potential PET-MAD and D3(BJ) (144 atoms): 29 s on 8 vCPUs (Intel Xeon).", "r²SCAN+rVV10 relaxation in our DFT code, with the learned potential PET-MAD choosing the steps, 14 runs (144 to 148 atoms): 51 to 370 s each on 16 vCPUs (AMD EPYC, Intel Xeon).", "r²SCAN+rVV10 single point in our DFT code, with a search for lower electronic states, 17 runs (144 to 148 atoms): 150 to 448 s each on 16 vCPUs (AMD EPYC, AMD EPYC 9755, Intel Xeon 6975P-C).", "search for the step's paths with the learned potential PET-MAD and D3(BJ), 2 runs (148 to 162 atoms): 2,438 to 2,569 s each on 16 vCPUs (AMD EPYC).", "r²SCAN+rVV10 relaxation of a molecule in our DFT code, with the learned potential PET-MAD choosing the steps (4 atoms): 18 s on 8 vCPUs (AMD EPYC).", "r²SCAN+rVV10 single point of a molecule in our DFT code, with a search for lower electronic states (4 atoms): 20 s on 8 vCPUs (AMD EPYC).", "r²SCAN+rVV10 search for saddles and their ends in our DFT code, with the learned potential PET-MAD choosing the steps (148 atoms): 592 s on 16 vCPUs (AMD EPYC).", "search for the lowest product with the learned potential PET-MAD and D3(BJ) (148 atoms): 301 s on 16 vCPUs (AMD EPYC).", "rev-vdW-DF2 single point in our DFT code, with a search for lower electronic states, 2 runs (144 to 148 atoms): 76 to 97 s each on 16 vCPUs (AMD EPYC).", "RPBE single point in our DFT code, with a search for lower electronic states, 2 runs (144 to 148 atoms): 64 to 126 s each on 16 vCPUs (AMD EPYC, Intel Xeon 6975P-C).", "HSE06-D3(BJ) single point in our DFT code, with a search for lower electronic states (148 atoms): 31 s on one H100.", "rev-vdW-DF2 single point of a molecule in our DFT code, with a search for lower electronic states (4 atoms): 9 s on 8 vCPUs (AMD EPYC).", "RPBE single point of a molecule in our DFT code, with a search for lower electronic states (4 atoms): 6 s on 8 vCPUs (AMD EPYC).", "HSE06-D3(BJ) single point of a molecule in our DFT code, with a search for lower electronic states (4 atoms): 12 s on 8 vCPUs (AMD EPYC).", "HSE06-D3(BJ) single point in our DFT code, with a search for lower electronic states (144 atoms): 23 s on one H200.", "rev-vdW-DF2 single points on 3 structures in our DFT code, with a search for lower electronic states (148 atoms): 258 s on 16 vCPUs (AMD EPYC).", "RPBE single points on 3 structures in our DFT code, with a search for lower electronic states (148 atoms): 306 s on 16 vCPUs (Intel Xeon).", "HSE06-D3(BJ) single points on 3 structures in our DFT code, with a search for lower electronic states (148 atoms): 70 s on one H200.", "r²SCAN+rVV10 force constants by finite differences in our DFT code, 4 runs (144 to 148 atoms): 412 to 934 s each on 16 vCPUs (AMD EPYC).", "r²SCAN+rVV10 force constants by finite differences in our DFT code (4 atoms): 39 s on 8 vCPUs (AMD EPYC)."]}